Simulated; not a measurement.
{"formula": "Sr2AlTaO6", "space_group": "Fm-3m", "property": "thermal expansion", "method": {"name": "the quasi-harmonic approximation to first order (Grüneisen's relation), by finite displacements in r²SCAN", "program": "The DFT code for the forces and stresses, with our own scripts for the phonons and their sums", "known_error": "In our test of r²SCAN on 31 insulators without moments, mostly simple and all bonded in three dimensions, the mean coefficient near 300 K was typically 9% from the measured one, and nine in ten were within 20%."}, "notes": ["The phonons are frozen waves at 3 special wavevectors, in supercells of up to 40 atoms, with the crystal pulled and pushed by up to 0.8%.", "The modes and the stiffness are kept as at 0 K, so above 300 K a real crystal's coefficient usually rises further than these do.", "The full quasi-harmonic approximation, which lets the crystal soften as it swells and here, as a simplification, takes each frequency as a straight line in the strain, tends to overshoot in insulators.", "The listed modes are at the volume of 0 K, and their Grüneisen parameters are for pressure from all sides. A single mode's is less sure than a group's, above all at a low frequency.", "Left out are defects, melting and other changes of phase, and any anharmonicity beyond the modes' shift with strain.", "A mean coefficient is over the directions, and at one temperature unless a range is named. The bulk moduli are Reuss's bound. Those at 0 and 300 K are the static lattice's at those temperatures' volumes, so they have only the softening that comes from swelling. The modes are grouped by frequency, and their Grüneisen parameters are weighted by heat capacity. Those, the thermal pressures and any compliances are at the volume of 0 K with zero-point motion, and the mean coefficient is the thermal pressure over three times the modulus there.", "Wavevectors q are in the reciprocal axes of the conventional cell.", "The values leave out spin–orbit coupling.", "The remaining notes are on the crystal's structure and ground state.", "In a wide-gap oxide of Ti, V, Nb, Ta, Mo or W, the gap in r²SCAN is typically 0 to 15% below the measured edge of absorption, by our tests.", "With spin–orbit coupling a gap in r²SCAN is usually too narrow, so it needn't be nearer the real one than the gap without."], "values": {"mean_linear_expansion_at_300_K_1e-6_per_K": 7.5, "mean_linear_expansion_by_temperature_1e-6_per_K": {"100 K": 3.6, "200 K": 6.1, "300 K": 7.5, "400 K": 8.3, "500 K": 8.7, "700 K": 9.2, "1000 K": 9.4, "1300 K": 9.5}, "mean_linear_expansion_from_300_to_1000_K_1e-6_per_K": 8.9, "fully_quasi_harmonic_expansion_at_300_K_1e-6_per_K": 7.8, "mean_gruneisen_parameter_at_300_K": 1.54, "mean_frequency_by_third_of_the_modes_cm-1": {"lowest": 134, "middle": 312, "highest": 596}, "gruneisen_parameter_by_third_of_the_modes": {"lowest": 1.9, "middle": 1.1, "highest": 1.6}, "part_of_mean_expansion_by_third_of_the_modes_1e-6_per_K": {"lowest": 3.8, "middle": 2.0, "highest": 1.8}, "thermal_pressure_at_300_K_MPa_per_K": 4.2, "zero_point_swelling_percent_of_volume": 0.7, "volume_at_300_K_Å3_per_atom": 11.94, "density_at_300_K_g_per_cm3": 6.67, "static_bulk_modulus_GPa": 188, "bulk_modulus_at_0_K_GPa": 184, "bulk_modulus_at_300_K_GPa": 181, "heat_capacity_at_constant_pressure_at_300_K_J_per_K_mol_atoms": 19.6, "specific_heat_at_300_K_J_per_g_K": 0.408, "calculated_wavevectors": [{"at": "q = (1/2, 0, 0)", "percent_of_zone": 25.0, "modes_as_cm-1_and_gruneisen_parameter": [[76, -2.5], [76, 1.4], [76, 1.4], [126, 2.5], [126, 2.5], [127, 2.4], [128, 1.9], [151, 2.3], [151, 2.3], [182, 0.89], [182, 0.89], [186, 1.63], [290, 1.07], [290, 1.07], [305, 0.74], [314, 0.77], [314, 0.77], [334, 1.75], [404, 1.73], [404, 1.73], [462, 1.22], [462, 1.22], [477, 0.77], [510, 1.53], [583, 2.37], [611, 1.66], [632, 1.86], [632, 1.86], [775, 1.58], [849, 1.38]]}, {"at": "q = (1/2, 1/2, 0)", "percent_of_zone": 50.0, "modes_as_cm-1_and_gruneisen_parameter": [[88, 2.5], [93, 2.0], [115, 2.3], [116, 2.6], [128, 2.5], [146, 2.1], [156, 1.7], [158, 2.3], [182, 0.33], [189, 1.79], [199, 1.19], [206, 1.58], [244, 0.46], [312, 0.88], [315, 0.97], [316, 1.4], [321, 0.77], [380, 0.88], [401, 1.83], [427, 0.84], [430, 0.74], [430, 1.89], [498, 1.18], [518, 1.24], [529, 2.56], [604, 1.86], [629, 1.83], [665, 1.94], [792, 1.5], [840, 1.43]]}, {"at": "W", "percent_of_zone": 25.0, "modes_as_cm-1_and_gruneisen_parameter": [[105, 2.1], [106, 2.4], [106, 2.4], [113, 2.7], [114, 2.6], [156, 2.2], [163, 1.4], [163, 1.4], [190, 2.03], [198, 0.69], [198, 0.69], [265, 1.53], [292, 1.23], [292, 1.23], [336, 1.35], [336, 1.35], [340, 1.08], [352, 0.42], [361, 0.55], [421, 1.13], [421, 1.13], [450, 1.6], [508, 1.41], [508, 1.41], [550, 2.49], [628, 1.77], [628, 1.77], [644, 1.95], [795, 1.49], [821, 1.42]]}]}, "measured": ["Measured: linear thermal expansion coefficient 9.7 10⁻⁶/K (300 K)."], "structure": {"cell": {"a": 7.787}, "sites": [["Sr", "8c", 0.25, 0.25, 0.25], ["Al", "4a", 0, 0, 0], ["Ta", "4b", 0.5, 0.5, 0.5], ["O", "24e", 0.2457, 0, 0]], "relaxed_in": "r²SCAN", "starting_structure": "a calculated one from the Materials Cloud three-dimensional crystals database, as copied in the data set Massive Atomic Diversity"}, "ground_state": {"method": "r²SCAN", "program": "dft", "energy_above_hull_meV_per_atom": 0, "magnetic_order": "none"}, "notes_on_the_results": {"notes": ["As a check, a set that samples the zone more coarsely (2 special wavevectors, in supercells of up to 20 atoms) gives a mean coefficient of 7.7 × 10⁻⁶/K and a mean Grüneisen parameter of 1.57, both at 300 K. Both sets were chosen by the learned potentials PET-MAD and PET-OMat, which give 7.4 and 8.5 × 10⁻⁶/K for the mean coefficient at 300 K, on structures that the potentials relaxed and DFT didn't.", "In the coarser set of wavevectors, the Grüneisen parameters of the groups of modes differ by up to 0.12, and their mean frequencies by up to 1%.", "Modes with a negative Grüneisen parameter cancel 2% of what the rest adds to the mean coefficient. In the coarser set that share is 1%.", "In DFT the crystal has no imaginary mode at the wavevectors that were calculated for these numbers, near the volume that zero-point motion gives it. It is stable throughout the zone in the learned potentials PET-MAD and PET-OMat, on structures that the potentials relaxed and DFT didn't. But in the learned potential PET-OMAD, which relaxes the structure in place of DFT, the crystal has an imaginary mode of 28i cm⁻¹ at rest or under a slight strain. None of the distortions that DFT tried, which a separate search in learned potentials chose and which were frozen in with nothing relaxed, lowers its energy by as much as 0.3 meV per atom. If it has a very soft mode after all, so few wavevectors miss what that adds.", "A separate calculation of its harmonic spectrum, by frozen waves, found no imaginary mode at its own wavevectors."]}, "run_times": {"this_property": ["The learned potential PET-OMAD, relaxation, and quasi-harmonic phonons in supercells (10-atom unit cell): 34 s on 4 vCPUs (AMD EPYC).", "The learned potential PET-MAD, relaxation, and quasi-harmonic phonons in supercells (10-atom unit cell): 61 s on 4 vCPUs (AMD EPYC).", "The learned potential PET-OMat, relaxation, and quasi-harmonic phonons in supercells (10-atom unit cell): 36 s on 4 vCPUs (AMD EPYC).", "The learned potential PET-MAD, search for soft phonons and shears in small supercells, with nothing relaxed (10-atom unit cell, 3 irreducible q-points): 26 s on 4 vCPUs (AMD EPYC).", "The learned potential PET-OMat, search for soft phonons and shears in small supercells, with nothing relaxed (10-atom unit cell, 3 irreducible q-points): 18 s on 4 vCPUs (AMD EPYC).", "r²SCAN single point, 27 runs: from 5 s (10 atoms, 6×6×6 k-mesh) to 36 s (20 atoms, 32 k-points) on 4 vCPUs (Intel Xeon), summing to 9.3 min.", "r²SCAN single point, 25 runs: from 8 s (40 atoms, 16 k-points) to 40 s (40 atoms, 3×3×3 k-mesh) on 16 vCPUs, summing to 8.1 min.", "r²SCAN single point, 3 runs (20 atoms): from 8 s to 14 s (both of those: 150 k-points) on 4 vCPUs (Intel Xeon 6975P-C), summing to 32 s.", "Together these used 3.0 vCPU-hours."]}}